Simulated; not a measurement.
{"formula": "Si3N4", "space_group": "P6_3/m", "property": "lattice thermal conductivity", "of": {"temperature_K": 600}, "method": {"name": "the phonons' Boltzmann equation with three-phonon, four-phonon and isotope scattering, and wave-like tunnelling between branches, on forces from r²SCAN", "program": "The DFT code, phono3py 4.13 and FourPhonon 1.3, with our own scripts for the force constants", "known_error": "In our test of r²SCAN near 300 K on 44 crystals that are bonded in three dimensions, it lay typically 13% above single crystals' measured values and 50% above polycrystals', and one in ten was off by a factor of 2."}, "notes": ["The conductivity is a mean over directions, for the perfect lattice as it is at 0 K, whether or not that survives to this temperature.", "The force constants were fitted to the forces in 86 randomly displaced supercells, with Born charges found by perturbation theory with r²SCAN.", "The strongest bonds set the cubic forces' share, which says little of a loosely held atom.", "The carriers' medians are weighted by the heat that each mode carries, and that of the free path needn't be the product of the other two. These medians follow whichever modes still carry the heat, so more scattering can raise them.", "The carriers' speed along a direction is only its part that way, and the figures that name no direction are of the mean.", "Branches are counted from the lowest at each wavevector.", "The phonons' mesh has 735 wavevectors, and a listed mode's share of the heat is that of all its equivalent wavevectors together. The modes nearest Γ also stand for the longer waves that the mesh misses, so their shares, and those of the lowest frequencies, depend on the mesh.", "Tunnelling between branches is in the conductivity, and is left out of the shares of the heat and of the medians. Tunnelling isn't calculated again for any figure in grains, with one isotope or without four-phonon scattering.", "The grains' walls are taken to scatter every phonon.", "Wavevectors q are in the reciprocal axes of the conventional cell.", "The remaining notes are on the crystal's structure and ground state.", "The gap in r²SCAN is typically 20 to 30% too narrow, by our tests."], "values": {"conductivity_W_per_m_K": 79, "conductivity_by_axis_W_per_m_K": {"a": 54, "b": 54, "c": 130}, "isotopically_pure_conductivity_W_per_m_K": 80, "conductivity_in_100_nm_grains_W_per_m_K": 41, "lattice_thermal_diffusivity_mm2_per_s": 24, "isochoric_heat_capacity_MJ_per_m3_K": 3.25, "heat_carriers": {"median_free_path_nm": 81, "median_speed_km_per_s": 5.8, "median_lifetime_ps": 14, "percent_of_heat_capacity_that_carries_half_the_heat": 2.3}, "heat_carriers_along_the_best_direction": {"median_speed_km_per_s": 4.9, "median_lifetime_ps": 9.3, "percent_of_heat_capacity_that_carries_half_the_heat": 2.6}, "heat_carriers_along_the_worst_direction": {"median_speed_km_per_s": 4.4, "median_lifetime_ps": 21, "percent_of_heat_capacity_that_carries_half_the_heat": 0.66}, "frequency_below_which_heat_is_carried_cm-1": {"50%": 176, "90%": 407}, "percent_of_heat_by_frequency_cm-1": {"0 to 50": 6, "50 to 100": 13, "100 to 150": 22, "150 to 200": 12, "200 to 250": 12, "250 to 300": 9, "300 to 350": 8, "350 to 400": 7, "400 to 450": 4, "450 to 500": 2, "over 500": 4}, "percent_of_heat_by_branch": {"1": 20, "2": 23, "3": 17, "4": 4, "5": 3, "6": 3, "7 to 42": 30}, "modes_that_carry_the_most_heat": [{"branch": 3, "at": "q = (1/7, 0, 1/15)", "equivalent_wavevectors": 12, "frequency_cm-1": 120, "speed_km_per_s": 12, "lifetime_ps": 38, "percent_of_heat": 4.7}, {"branch": 3, "at": "q = (1/7, 0, 0)", "equivalent_wavevectors": 6, "frequency_cm-1": 84, "speed_km_per_s": 11, "lifetime_ps": 59, "percent_of_heat": 3.9}, {"branch": 2, "at": "q = (1/7, 0, 1/15)", "equivalent_wavevectors": 12, "frequency_cm-1": 80, "speed_km_per_s": 7.5, "lifetime_ps": 59, "percent_of_heat": 3.2}, {"branch": 1, "at": "q = (1/7, 0, 0)", "equivalent_wavevectors": 6, "frequency_cm-1": 42, "speed_km_per_s": 5.8, "lifetime_ps": 140, "percent_of_heat": 2.4}, {"branch": 2, "at": "q = (1/7, 0, 0)", "equivalent_wavevectors": 6, "frequency_cm-1": 43, "speed_km_per_s": 5.6, "lifetime_ps": 130, "percent_of_heat": 2.1}, {"branch": 1, "at": "q = (1/7, 0, 1/15)", "equivalent_wavevectors": 12, "frequency_cm-1": 62, "speed_km_per_s": 5.8, "lifetime_ps": 60, "percent_of_heat": 1.9}, {"branch": 3, "at": "q = (0, 0, 1/15)", "equivalent_wavevectors": 2, "frequency_cm-1": 100, "speed_km_per_s": 13, "lifetime_ps": 55, "percent_of_heat": 1.8}, {"branch": 2, "at": "q = (1/7, 1/7, 1/15)", "equivalent_wavevectors": 12, "frequency_cm-1": 107, "speed_km_per_s": 7.4, "lifetime_ps": 34, "percent_of_heat": 1.4}], "heat_capacity_weighted_anharmonic_linewidth_percent_of_frequency": 0.48, "cubic_forces_at_classical_thermal_displacements_percent_of_harmonic": 15, "four_phonon_percent_of_heat_carrying_phonons_scattering": 5, "tunnelling_percent_of_conductivity": 1}, "structure": {"cell": {"a": 7.606, "c": 2.906}, "sites": [["Si", "6h", 0.1754, 0.406, 0.25], ["N", "2c", "1/3", "2/3", 0.25], ["N", "6h", 0.3303, 0.2991, 0.25]], "relaxed_in": "r²SCAN", "starting_structure": "a measured one from the Crystallography Open Database"}, "ground_state": {"method": "r²SCAN", "program": "dft", "energy_above_hull_meV_per_atom": 0, "magnetic_order": "none"}, "notes_on_the_results": {"notes": ["The conductivity would be 6% higher without four-phonon scattering, and 3% lower in the relaxation-time approximation.", "Our own correction for the longest sound waves, which phono3py's mesh samples poorly, gives 9% of the conductivity.", "A separate calculation of its harmonic spectrum, by frozen waves, found no imaginary mode at its own wavevectors."]}, "run_times": {"this_property": ["Drawing of randomly displaced supercells: 1 s on 4 vCPUs (AMD EPYC).", "r²SCAN single point, 42 runs: from 7 s (42 atoms, 18 k-points) to 22 s (70 atoms, 12 k-points) on 16 vCPUs, summing to 10 min.", "r²SCAN single point, 48 runs: from 9 s (42 atoms, 2×2×2 k-mesh) to 49 s (70 atoms, 5 k-points) on 4 vCPUs, summing to 22 min.", "r²SCAN DFPT permittivity and Born charges with their ground state (14 atoms, 72 k-points, 128-point k-mesh for the field's response in a reduced basis): 70 s on 4 vCPUs (Intel Xeon 6975P-C).", "phono3py and FourPhonon, phonon Boltzmann transport with three-phonon scattering and randomly sampled four-phonon processes, after a fit of force constants to given forces (14 atoms, 735 three-phonon q-points): 4.8 min on 16 vCPUs (AMD EPYC).", "Together these used 5.6 vCPU-hours."]}}